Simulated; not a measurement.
{"formula": "V5W3O20", "space_group": "P1", "property": "band gap", "method": {"name": "HSE06, without phonons or spin–orbit coupling, but for the values that name the coupling", "program": "dft", "known_error": "In our tests on seven magnetic oxides of Ti or V, HSE06's gap was 0.9 to 2.2 eV wider than the measured one."}, "notes": ["The least direct gap is taken within one spin.", "HSE06 can hold up moments and open a false gap in a compound that is really a metal, as many with one d electron or a mixed valence are.", "That is with the moments along c, and is only an estimate, since a magnet's band edges may be other states in the two methods.", "Coordinates of k are in the reciprocal axes of the conventional cell.", "The remaining notes are on the crystal's structure and ground state.", "r²SCAN+U can choose the wrong magnetic order, or give one to a crystal that really has none.", "A U can give moments to a compound with one d electron that really has none, as it does the metal SrVO₃, and VO₂, whose ions really pair."], "caution": "The crystal's structure or ground state is in some doubt; see the notes after the results.", "values": {"band_gap_eV": 1.76, "gap_type": "between opposite spins", "valence_top_at": "zone-boundary point k = (0.5, 0, 0)", "conduction_bottom_at": "Γ", "least_direct_gap_eV": 1.95, "least_direct_gap_at": "zone-boundary point k = (0.5, 0, 0)", "band_gap_with_spin_orbit_eV": 1.76, "sizes_of_the_largest_moments_within_atomic_spheres_μB": {"V": 0.7, "O": 0.11}}, "structure": {"cell": {"a": 3.942, "b": 7.429, "c": 12.673, "alpha": 73.14, "beta": 89.31, "gamma": 89.91}, "sites": [["V", "1a", 0, 0, 0], ["V", "1a", 0.0118, 0.5112, 0.9829], ["V", "1a", 0.0206, 0.0081, 0.4862], ["V", "1a", 0.8245, 0.3417, 0.8028], ["V", "1a", 0.8318, 0.8564, 0.2914], ["W", "1a", 0.8414, 0.8564, 0.7863], ["W", "1a", 0.8494, 0.3599, 0.2839], ["W", "1a", 0.9937, 0.5047, 0.5007], ["O", "1a", 0.3986, 0.8546, 0.7892], ["O", "1a", 0.4048, 0.3576, 0.2916], ["O", "1a", 0.4067, 0.0088, 0.9874], ["O", "1a", 0.4238, 0.3529, 0.7936], ["O", "1a", 0.4251, 0.857, 0.29], ["O", "1a", 0.4179, 0.507, 0.9887], ["O", "1a", 0.4264, 0.0067, 0.4909], ["O", "1a", 0.438, 0.5054, 0.4963], ["O", "1a", 0.9097, 0.0988, 0.8083], ["O", "1a", 0.9094, 0.2671, 0.9533], ["O", "1a", 0.915, 0.5886, 0.8207], ["O", "1a", 0.9122, 0.4328, 0.1404], ["O", "1a", 0.9168, 0.7842, 0.9524], ["O", "1a", 0.9157, 0.9225, 0.6413], ["O", "1a", 0.9227, 0.7666, 0.4573], ["O", "1a", 0.9228, 0.2787, 0.4628], ["O", "1a", 0.9239, 0.5837, 0.3253], ["O", "1a", 0.9273, 0.4377, 0.6468], ["O", "1a", 0.9268, 0.9329, 0.1365], ["O", "1a", 0.926, 0.0974, 0.3239]], "relaxed_in": "r²SCAN+U (U = 1 eV on V and 3 eV on W)", "starting_structure": "a calculated one from the Alexandria database"}, "ground_state": {"method": "r²SCAN+U", "program": "dft", "energy_above_hull_meV_per_atom": 26, "band_gap_eV": 0.65, "band_gap_with_spin_orbit_eV": 0.65, "magnetic_order": "ferromagnetic", "kind_of_order_is_decided_in_this_method": false}, "notes_on_the_results": {"notes": ["The valence top is in the majority spin, and the conduction bottom in the other.", "Spin–orbit coupling doesn't change the gap in r²SCAN+U on this structure, and so is taken not to change HSE06's.", "The remaining notes are on the crystal's structure and ground state.", "The magnetic order is undecided, since the lowest states are too close to rank with confidence.", "The gap depends on the order: in r²SCAN+U and on the same k-points, another state, with opposed spins and no net moment, has a gap that is 0.13 eV wider."]}, "run_times": {"this_property": ["HSE06 single point with band energies (28 atoms, 24 k-points, bands at 3 k-points, spin-polarised): 2.8 min on 16 vCPUs (AMD EPYC)."]}}